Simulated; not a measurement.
{"formula": "Ba2ZnWO6", "space_group": "Fm-3m", "property": "an insulator's quasiparticle gap, as photoemission measures it", "method": {"name": "G₀W₀, starting from the crystal as relaxed in r²SCAN", "program": "dft", "settings": {"start": "r²SCAN"}, "as_run": ["G₀W₀ from r²SCAN, by the DFT code, on the structure that r²SCAN relaxed in the DFT code, with the screening's full dependence on frequency and without spin–orbit coupling or phonons."], "by_quantity": ["band gap, least direct gap: G₀W₀ from r²SCAN"], "in_general": "One step of many-body perturbation theory corrects a starting functional's band edges for screened exchange and correlation. Excitons, phonons and spin–orbit coupling, which usually lower absorption edges, are left out. Started from r²SCAN it averaged 0.1 eV above 24 simple solids' measured gaps, and started from HSE06 0.3, scattering by 0.2. From r²SCAN, shallow filled d levels left gaps too narrow, by 1.4 eV in CuCl and 0.5 in ZnO, probably partly because our basis is incomplete. The DFT code calculates the quasiparticle levels. Our own scripts extrapolate them in plane waves and k-points, interpolate the corrections onto the crystal's denser bands, and for heavy atoms may estimate spin–orbit coupling from its effect in r²SCAN."}, "notes": ["G₀W₀ from r²SCAN, by the DFT code, on the structure that r²SCAN relaxed in the DFT code, with the screening's full dependence on frequency and without spin–orbit coupling or phonons."], "structure": {"cell": {"a": 8.126}, "sites": [["Ba", "8c", 0.25, 0.25, 0.25], ["Zn", "4a", 0, 0, 0], ["W", "4b", 0.5, 0.5, 0.5], ["O", "24e", 0.2627, 0, 0]], "relaxed_in": "r²SCAN", "starting_structure": "a calculated one from the Materials Project"}, "values": {"band_gap_by_G₀W₀_from_r²SCAN_in_eV": 4.8, "least_direct_gap_by_G₀W₀_from_r²SCAN_in_eV": 4.85, "excess_of_the_least_direct_gap_over_the_band_gap_by_G₀W₀_from_r²SCAN_in_eV": 0.06}, "notes_on_the_results": {"notes": ["Band gap by G₀W₀: 4.80 eV, indirect, from Γ to X. The least direct gap is 4.85 eV, at X. Other k-points, in another valley or along a flat band, lie so near an edge in energy that whether the gap is direct is too close to tell. Taken at face value, the valence band is 0.01 eV lower at a point near k = (0.71, 0, 0) than at Γ. In r²SCAN the valence-band top lies elsewhere, at a point near k = (0.44, 0.44, 0.05). G₀W₀ puts the band there 0.17 eV below its own top. Here k is in the reciprocal axes of the conventional cell.", "In r²SCAN, G₀W₀'s two edge states lie 3.49 eV apart. With bare exact exchange in place of r²SCAN's exchange and correlation they would lie 13.4 eV apart, so screening takes back 8.6 eV. The quasiparticles' weights Z are 0.75 at the top and 0.80 at the bottom.", "Convergence: 64 k-points, with the screening and the empty bands cut off at 100 eV, give an unconverged 4.60 eV. Extrapolating the mesh, from 16 and 64 points, changes that by 0.00 eV. Extrapolating the basis, by runs with harder PAW files and cutoffs of up to 400 eV on a coarser mesh, and by a remainder that is fitted to higher cutoffs in small cells, changes it by +0.20 eV. The numerical error is about ±0.06 eV, mostly from the basis."], "on_the_method": {"caveats": ["The numerical error is about ±0.06 eV, mostly from the basis."], "uncertainty_of_the_calculation": {"band gap": "0.06 eV"}}}, "run_times": {"this_calculation": ["G₀W₀@r²SCAN quasiparticle energies with their ground state, 5 runs (10 atoms): from 20 s (16 k-points, 346 bands, 100 eV screening cutoff) to 4.8 min (4 k-points, 1,329 bands, 260 eV screening cutoff) on 4 vCPUs, summing to 10 min.", "G₀W₀@r²SCAN quasiparticle energies with their ground state (10 atoms, 4 k-points, 2,489 bands, 400 eV screening cutoff): 4.9 min on 16 vCPUs (Intel Xeon).", "r²SCAN single point with band energies, 2 runs (10 atoms, 4×4×4 k-mesh): 4 s (bands at 4 k-points) and 4 s (bands at 1 k-point) on 4 vCPUs (Intel Xeon).", "r²SCAN+SOC single point with band energies (10 atoms, 4×4×4 k-mesh, with a search for the band edges over many further k-points): 15 s on 16 vCPUs (AMD EPYC).", "Together these used 2.0 vCPU-hours."]}}